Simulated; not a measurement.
{"formula": "TaNb2Zn", "space_group": "P4/mmm", "property": "electric field gradients and quadrupole couplings", "method": {"name": "r²SCAN", "program": "dft", "known_error": "In our tests on 74 crystals, 83 quadrupole couplings of various elements lay typically 10% from the measured ones, and within 25% four times in five, though small ones can be far off."}, "notes": ["The gradients are for atoms at rest. Vzz is the tensor's principal value of largest size. A coupling is the size of eQVzz/h, for the isotope's tabulated quadrupole moment Q (Stone, IAEA, INDC(NDS)-0833, 2021).", "Spin–orbit coupling is left out, which can move the gradients at and beside Ta. In our tests it moved some heavy elements' by next to nothing, and Bi's in Bi₂Se₃ by over half."], "caution": "Some of these results are doubtful; see the notes after them.", "values": {"sites": {"Ta": {"Vzz_1e21_V_per_m2": 8.84, "asymmetry": 0.0, "isotope": "181Ta", "quadrupole_coupling_size_MHz": 678, "highest_NQR_line_MHz": 145}, "Nb": {"Vzz_1e21_V_per_m2": 4.65, "asymmetry": 0.0, "Vzz_axis": "along c (towards a neighbouring Nb)", "isotope": "93Nb", "quadrupole_coupling_size_MHz": 36.0, "highest_NQR_line_MHz": 6.0}, "Zn": {"Vzz_1e21_V_per_m2": -1.71, "asymmetry": 0.0, "isotope": "67Zn", "quadrupole_coupling_size_MHz": 5.05, "highest_NQR_line_MHz": 1.51}}}, "structure": {"cell": {"a": 3.362, "c": 6.017}, "sites": [["Ta", "1a", 0, 0, 0], ["Nb", "2h", 0.5, 0.5, 0.2557], ["Zn", "1b", 0, 0, 0.5]], "relaxed_in": "r²SCAN", "starting_structure": "a calculated one from the Alexandria database"}, "ground_state": {"method": "r²SCAN", "program": "dft", "energy_above_hull_meV_per_atom": 57, "magnetic_order": "none"}, "notes_on_the_results": {"notes": ["By Löwdin's projections, Nb's d orbitals hold 4.56 electrons, and dxy + dx²−y² − (dxz + dyz)/2 − dz² is +0.01, with z along the axis of Vzz. These counts move charge from anions to cations, so they compare only between sites with like neighbours, and to about 0.03 electron. A positive imbalance makes Vzz more positive, but uneven p orbitals, which aren't counted, often outweigh it.", "At Ta and Zn, a coarser mesh of k-points may change the gradient by up to a quarter, or by 0.04 × 10²¹ V/m² where it is small."]}, "run_times": {"this_property": ["r²SCAN single point with electric field gradients (4 atoms, 14,976 k-points): 13 s on 16 vCPUs (AMD EPYC).", "r²SCAN single point with electric field gradients (4 atoms, 5,780 k-points): 20 s on 4 vCPUs (AMD EPYC).", "r²SCAN single point (4 atoms, 3,150 k-points): 18 s on 4 vCPUs (AMD EPYC).", "Together these used 6.0 vCPU-minutes."]}}